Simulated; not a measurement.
{"formula": "Y4Ni3Ag", "space_group": "Pmm2", "property": "electric field gradients and quadrupole couplings", "method": {"name": "r²SCAN", "program": "our DFT code", "known_error": "In our tests on 74 crystals, 83 quadrupole couplings of various elements lay typically 10% from the measured ones, and within 25% four times in five, though small ones can be far off."}, "notes": ["The gradients are for atoms at rest. Vzz is the tensor's principal value of largest size. A coupling is the size of eQVzz/h, for the isotope's tabulated quadrupole moment Q (Stone, IAEA, INDC(NDS)-0833, 2021). A site's number counts its element's sites in the structure's order."], "caution": "Some of these results are doubtful; see the notes after them.", "values": {"sites": {"Y1": {"Vzz_1e21_V_per_m2": 0.84, "asymmetry": 0.47}, "Y2": {"Vzz_1e21_V_per_m2": 2.08, "asymmetry": 0.26}, "Y3": {"Vzz_1e21_V_per_m2": 2.02, "asymmetry": 0.85}, "Y4": {"Vzz_1e21_V_per_m2": 2.52, "asymmetry": 0.61}, "Ni1": {"Vzz_1e21_V_per_m2": -3.56, "asymmetry": 0.01, "Vzz_axis": "along b", "isotope": "61Ni", "quadrupole_coupling_size_MHz": 13.9, "highest_NQR_line_MHz": 6.97}, "Ni2": {"Vzz_1e21_V_per_m2": -4.51, "asymmetry": 0.28, "Vzz_axis": "along b", "isotope": "61Ni", "quadrupole_coupling_size_MHz": 17.6, "highest_NQR_line_MHz": 8.94}, "Ni3": {"Vzz_1e21_V_per_m2": -2.47, "asymmetry": 0.12, "Vzz_axis": "along b", "isotope": "61Ni", "quadrupole_coupling_size_MHz": 9.66, "highest_NQR_line_MHz": 4.84}, "Ag": {"Vzz_1e21_V_per_m2": -8.67, "asymmetry": 0.88}}}, "structure": {"cell": {"a": 3.757, "b": 4.4, "c": 10.232}, "sites": [["Y", "1a", 0, 0, 0], ["Y", "1b", 0, 0.5, 0.2981], ["Y", "1c", 0.5, 0, 0.508], ["Y", "1d", 0.5, 0.5, 0.7705], ["Ni", "1a", 0, 0, 0.7138], ["Ni", "1b", 0, 0.5, 0.573], ["Ni", "1c", 0.5, 0, 0.2244], ["Ag", "1d", 0.5, 0.5, 0.0714]], "relaxed_in": "r²SCAN", "starting_structure": "a calculated one from the Alexandria database"}, "ground_state": {"method": "r²SCAN", "program": "our DFT code", "energy_above_hull_meV_per_atom": 35, "magnetic_order": "none"}, "notes_on_the_results": {"notes": ["By Löwdin's projections, Ni1's d orbitals hold 8.91 electrons, and dxy + dx²−y² − (dxz + dyz)/2 − dz² is +0.03, with z along the axis of Vzz; Ni2's d orbitals hold 8.91 electrons, and dxy + dx²−y² − (dxz + dyz)/2 − dz² is +0.03, with z along the axis of Vzz; Ni3's d orbitals hold 8.93 electrons, and dxy + dx²−y² − (dxz + dyz)/2 − dz² is +0.02, with z along the axis of Vzz. These counts move charge from anions to cations, so they compare only between sites with like neighbours, and to about 0.03 electron. A positive imbalance makes Vzz more positive, but uneven p orbitals, which aren't counted, often outweigh it.", "The gradient at Ni1, Ni2 and Ni3 is less sure than the known error says. In our repeats of gradients over 0.3 × 10²¹ V/m² that passed our other checks, our DFT code's and VASP's sizes differed by over a quarter at 17 of 48 sites of Ni and 12 of 44 of Ir, against 4% of all others.", "At Y1, Y2, Y3, Y4 and Ag, a coarser mesh of k-points may change the gradient by up to a quarter, or by 0.04 × 10²¹ V/m² where it is small.", "Where the asymmetry is near 1, Vzz's sign and axis say little."]}, "run_times": {"this_property": ["Our DFT code, r²SCAN single point with electric field gradients, 2 runs (8 atoms): 26 s (1,120 k-points) and 47 s (2,340 k-points) on 16 vCPUs (AMD EPYC).", "Our DFT code, r²SCAN single point (8 atoms, 528 k-points): 64 s on 4 vCPUs (AMD EPYC).", "Together these used 24 vCPU-minutes."]}}